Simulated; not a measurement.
{"formula": "Li4MnRhO6", "space_group": "C2", "property": "magnetic ordering temperature, exchange couplings and magnons", "method": {"name": "r²SCAN+U (U = 1.7 eV on Mn) fit to collinear orders' energies, with a classical Monte Carlo", "program": "The DFT code and UppASD 6.0.2", "known_error": "On oxides and fluorides with a U it was mostly too low, and came within a quarter of the measured ordering temperature for 7 of 9 in our first test but only 1 of 11 in a second, where it gave 0.1 to 2 times the measured one, and it was far too high for a ferromagnetic iodide."}, "notes": ["These values belong to the calculated collinear order, which may well not be the real one, and another order would have others.", "The couplings are from the energies of collinear orders, with the relaxed crystal held. 25 runs were made, in cells of up to 24 atoms. The k-meshes have 90 to 192 points.", "The model leaves out anisotropy, which can hold a collinear order against a small gain.", "The Curie–Weiss temperature is much rougher than an ordering temperature, and can have the wrong sign where couplings compete.", "A coupling's neighbours are the number of such pairs that an atom of its first site has, on average.", "With a U the couplings and magnons may still be too strong. Classical spins order too low, which can hide that in the temperature.", "The remaining notes are on the crystal's structure and ground state.", "r²SCAN+U can choose the wrong magnetic order, or give one to a crystal that really has none."], "caution": "Some of these results are doubtful; see the notes after them.", "structure": {"cell": {"a": 5.046, "b": 8.628, "c": 5.046, "beta": 110.08}, "sites": [["Li", "2a", 0, 0, 0], ["Li", "2a", 0, 0.3204, 0], ["Li", "2a", 0, 0.6662, 0], ["Li", "2b", 0, 0.1677, 0.5], ["Mn", "2b", 0, 0.4957, 0.5], ["Rh", "2b", 0, 0.8335, 0.5], ["O", "4c", 0.2264, 0.6579, 0.7297], ["O", "4c", 0.2375, 0.4885, 0.2738], ["O", "4c", 0.2403, 0.343, 0.7326]], "relaxed_in": "r²SCAN+U (U = 1.7 eV on Mn)", "starting_structure": "a calculated one from the Open Quantum Materials Database"}, "values": {"neel_temperature_K": null, "mean_field_temperature_K": null, "curie_weiss_temperature_K": -9.1, "model_keeps_the_order": false, "magnon_bandwidth_meV": null, "mean_spins_with_what_they_induce_μB": {"Mn": 3.0, "Rh": 1.0}, "chief_couplings": [{"pair": "Mn–Rh", "distance_Å": 2.88, "neighbours": 2, "spins": "opposed", "J_meV": -5.4}, {"pair": "Mn–Rh", "distance_Å": 2.92, "neighbours": 1, "spins": "parallel", "J_meV": 8.9}, {"pair": "Mn–Rh", "distance_Å": 5.0, "neighbours": 2, "spins": "parallel", "J_meV": -0.1}, {"pair": "Mn–Rh", "distance_Å": 5.71, "neighbours": 1, "spins": "parallel", "J_meV": -3.7}, {"pair": "Mn–Rh", "distance_Å": 5.83, "neighbours": 2, "spins": "opposed", "J_meV": -0.07}, {"pair": "Mn–Mn", "distance_Å": 5.0, "neighbours": 4, "spins": "opposed", "J_meV": 0.17}, {"pair": "Mn–Mn", "distance_Å": 5.05, "neighbours": 2, "spins": "parallel", "J_meV": 0.13}, {"pair": "Rh–Rh", "distance_Å": 5.0, "neighbours": 4, "spins": "opposed", "J_meV": 1.2}, {"pair": "Rh–Rh", "distance_Å": 5.05, "neighbours": 2, "spins": "opposed", "J_meV": 0.32}, {"pair": "Rh–Rh", "distance_Å": 5.05, "neighbours": 2, "spins": "parallel", "J_meV": -0.23}, {"pair": "Rh–Rh", "distance_Å": 5.78, "neighbours": 2, "spins": "opposed", "J_meV": -0.8}, {"pair": "Rh–Rh", "distance_Å": 6.46, "neighbours": 4, "spins": "parallel", "J_meV": 0.08}]}, "ground_state": {"method": "r²SCAN+U", "program": "dft", "energy_above_hull_meV_per_atom": 12, "magnetic_order": "antiferromagnetic"}, "notes_on_the_results": {"notes": ["They are fitted to E = −Σ J e·e over pairs of unit vectors, so a positive J favours parallel spins. There are 16 couplings, out to 6.5 Å, which take in those of longer bonds. Of the couplings, 4 are too small to tell from none, and taken as none. The fit has no separate term for one bond within that reach, at 5.83 Å, so its coupling is either missing or taken in by others. The fit misses the energies by 0.06 meV per spin, where those energies span 17 meV per spin.", "All of one atom's couplings add up to: Mn +15.7, Rh +12.2 meV. In such a sum each counts as positive where it favours this order. In the model, parallel spins lie 8.8 meV per spin above this order, with the structure held.", "Cooled in UppASD, the model ends in a spiral or canted state, 1.5 meV per spin below this order. That gain is 18.1% of the cooled state's energy. In that state the Mn–Rh pairs at 2.88 Å that are opposed in this order have a mean cosine of −0.67, and the Mn–Rh pairs at 5.71 Å that are parallel in this order have a mean cosine of −0.66.", "In a classical Monte Carlo (UppASD) the cooled state orders at 21 K, against 66 K in mean field. Since that state isn't the collinear order that was calculated, neither of its temperatures is given as a value.", "With the same couplings, quantum spins that all had one S would have mean-field and Curie–Weiss temperatures (S + 1)/S times as large as these classical ones. But the model's moments differ in size, and if the real spins do too, no such factor holds.", "The remaining notes are on the crystal's structure and ground state.", "The crystal has moments on Rh, which has no U, and in our tests on such compounds so narrow a gap in r²SCAN+U was typically a seventh of HSE06's.", "The ground state leaves out spin–orbit coupling, which is strong on Rh, and can change or remove the moments, and with them the order and any gap."]}, "run_times": {"this_property": ["r²SCAN+U single point, 23 runs (24 atoms, spin-polarised): from 14 s (96 k-points) to 46 s (108 k-points) on 16 vCPUs, summing to 10 min.", "r²SCAN+U single point, 2 runs (12 atoms, 192 k-points, spin-polarised): 69 to 78 s each on 4 vCPUs (Intel Xeon).", "UppASD, classical Heisenberg Monte Carlo temperature scan with the model's ground state (4 spins and 36 couplings per cell, supercells of some thousands of spins): 75 s on 16 vCPUs (AMD EPYC).", "Together these used 3.3 vCPU-hours."]}}